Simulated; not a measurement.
{"formula": "Zr2ON2", "space_group": "Cc", "property": "refractive index and optical absorption", "method": {"name": "r²SCAN by independent particles, moved to HSE06's gap, without excitons, local fields, phonons or spin–orbit coupling", "program": "dft", "known_error": "In our tests on 54 crystals with direct gaps over 1.2 eV, it missed the refractive index measured below the gap by 3% on average, while Abbe numbers were about a quarter too high, and absorption near the edge was often only half the measured."}, "notes": ["The onsets share the error of HSE06's gap. In our tests on 150 semiconductors to which it gave 1 to 4 eV, HSE06 missed the measured gap by 0.3 eV on average, and was up to about 1 eV too narrow in ionic ones.", "Coordinates of k are in the reciprocal axes of the conventional cell.", "The remaining notes are on the crystal's structure and ground state.", "The gap in r²SCAN is typically 20 to 30% too narrow, by our tests."], "values": {"refractive_index_at_long_wavelengths": 2.62, "electronic_permittivity": 6.86, "refractive_index_at_589_nm": 2.77, "refractive_index_at_589_nm_by_polarisation": {"at 61° from a": 2.63, "along b": 2.83, "at 28° from c": 2.85}, "birefringence_at_long_wavelengths": 0.179, "birefringence_at_589_nm": 0.218, "abbe_number": 13, "onset_of_direct_absorption_at_1_per_μm_eV": 3.18, "onset_above_band_gap_eV": 0.02, "onset_of_direct_absorption_at_10_per_μm_eV": 3.42, "direct_absorption_at_589_nm_per_μm": 0, "efficiency_of_an_ideal_solar_cell_0.5_μm_thick_by_direct_absorption_percent": 2.9}, "structure": {"cell": {"a": 9.452, "b": 5.573, "c": 5.867, "beta": 123.4}, "sites": [["Zr", "4a", 0, 0.2325, 0], ["Zr", "4a", 0.2101, 0.2613, 0.6497], ["O", "4a", 0.4452, 0.0958, 0.8382], ["N", "4a", 0.0924, 0.047, 0.8098], ["N", "4a", 0.2431, 0.3999, 0.3275]], "relaxed_in": "r²SCAN", "starting_structure": "a calculated one from the Materials Project"}, "ground_state": {"method": "r²SCAN", "program": "dft", "energy_above_hull_meV_per_atom": 84, "magnetic_order": "none"}, "notes_on_the_results": {"notes": ["Every transition is moved up by 0.73 eV, which makes the least direct gap 3.17 eV, as in HSE06. That is also its band gap, to within 0.02 eV.", "The transition across r²SCAN's least direct gap, at a point near k = (0.76, 0.29, −0.21), is weak: its Kane energy 2|p|²/m is 0.49 eV, as a mean over polarisations. No transition at that point up to 3.0 eV higher has a mean Kane energy of 1 eV.", "The polarisations' onsets lie close together: their spread, from where one reaches 1 per μm to where all do, is 0.05 eV.", "Up to 10 eV, the mean ε₂, smoothed by 0.1 eV, has peaks of 7.9 at 5.5 eV, 8.0 at 6.1 eV, 7.3 at 7.7 eV and 7.4 at 9.2 eV.", "Sunlight (AM1.5G) offers 1.2 mA/cm² above the band gap of 3.15 eV, of which a film 500 nm thick on a mirror, with no reflection at its front, absorbs 1.1. With only the radiative loss of a perfect absorber with that gap, a film's efficiency would be 2.9%.", "The remaining notes are on the crystal's structure and ground state.", "The crystal lies 84 meV per atom above another structure of this formula, one from the Materials Project in space group P1."]}, "run_times": {"this_property": ["HSE06 single point with band energies (10 atoms, 75 k-points, bands at 11 k-points): 14 s on 16 vCPUs (AMD EPYC).", "r²SCAN single point with independent-particle optics (10 atoms, 5×5×5 k-mesh, 90 bands, k·p interpolation between the k-points): 79 s on 4 vCPUs (Intel Xeon).", "r²SCAN single point with independent-particle optics (10 atoms, 5×5×5 k-mesh, 1 k-point for the optics, 35 empty bands): 31 s on 4 vCPUs (Intel Xeon).", "Together these used 11 vCPU-minutes."]}}